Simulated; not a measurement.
{"formula": "Ca4Th3UN8", "space_group": "R-3m", "property": "plasma frequency and Fermi velocity", "method": {"name": "r²SCAN", "program": "The DFT code and BoltzTraP2 26.3.1", "known_error": "In our tests on 28 metals, its plasma frequencies missed the measured ones by 13% in the median and were mostly too high, most of all in the magnets Fe and FeSn, at 1.7 and 2.6 times the measured."}, "notes": ["BoltzTraP2 interpolated the bands from 85 irreducible k-points. The sums over the Fermi surface are at 300 K, without spin–orbit coupling. The plasma frequency is Drude's, unscreened. All electrons are taken to have one mean free path λ, which isn't calculated. Correlations that make electrons heavier are left out.", "In reality an actinide's 5f bands are much changed by spin–orbit coupling and by correlation, which are left out, so these figures are only a rough guide wherever those bands reach the Fermi level.", "These are the figures of the magnetic order that is given, and can change much with that order.", "The remaining notes are on the crystal's structure and ground state.", "A partly filled 5f shell has several states in r²SCAN, and a calculation can end in one that is up to 0.1 eV per atom above the lowest, with another gap and another ranking of the magnetic orders. In our tests, r²SCAN's volumes for metals with moments on uranium ran from 4% too small to 7% too large. In our tests against measurement, r²SCAN bound U₂N₃ too strongly, by 0.12 to 0.15 eV per atom, though it had UN's formation energy right.", "r²SCAN can give a metal moments that are too large, or that the real one lacks, and can choose the wrong order."], "caution": "The crystal's structure or ground state is in some doubt; see the notes after the results.", "values": {"plasma_frequency_eV": 1.7, "rms_fermi_velocity_1e5_m_per_s": 2.46, "resistivity_times_mean_free_path_1e-16_ohm_m2": 48.0, "lowest_plasma_frequency_eV": 1.48, "highest_plasma_frequency_eV": 2.07, "resistivity_times_mean_free_path_along_best_axis_1e-16_ohm_m2": 35.3, "resistivity_times_mean_free_path_along_worst_axis_1e-16_ohm_m2": 58.5, "spin_polarisation_of_current_percent": 18}, "structure": {"cell": {"a": 7.241, "c": 17.26}, "sites": [["Ca", "3a", 0, 0, 0], ["Ca", "9e", 0.5, 0, 0], ["Th", "9d", 0.5, 0, 0.5], ["U", "3b", 0, 0, 0.5], ["N", "6c", 0, 0, 0.242], ["N", "18h", 0.1586, 0.8414, 0.5735]], "relaxed_in": "r²SCAN", "starting_structure": "a calculated one from the Alexandria database"}, "ground_state": {"method": "r²SCAN", "program": "dft", "energy_above_hull_meV_per_atom": 38, "magnetic_order": "ferromagnetic"}, "notes_on_the_results": {"notes": ["The plasma frequency is 1.48 eV in the ab plane and 2.07 along c, with a root mean square of 1.70.", "The resistivity times λ is 58.5 × 10⁻¹⁶ Ω m² in the ab plane and 35.3 along c, with a harmonic mean of 48.0.", "The mean plasma frequency is 1.31 eV for the majority spin and 1.09 eV for the minority spin, which add in squares. In these sums the two spins have 0.24 and 0.06 states per eV and atom, with root-mean-square velocities of 2.12 and 3.46 × 10⁵ m/s. With one relaxation time, the current's spin polarisation is 18%, in favour of the majority spin.", "The remaining notes are on the crystal's structure and ground state.", "The ground state's moments on uranium are the spins alone, without the orbital moments that spin–orbit coupling brings. The real moments on uranium, and their order, may be quite different, and in many such metals they vanish.", "The ground state's Fermi level lies about 0.4 eV above a gap of about 0.5 eV, with 1 electron between them for every 16 atoms. DFT can miss strong correlation in the 5f bands of uranium, so the real states at the Fermi level may be quite different."]}, "run_times": {"this_property": ["r²SCAN single point with band energies, 3 runs (16 atoms, 1,024 k-points, spin-polarised): from 41 s (bands at 44 k-points) to 82 s (bands at 320 k-points) on 16 vCPUs (Intel Xeon), summing to 3.0 min.", "BoltzTraP2, band interpolation and Boltzmann transport, 2 runs (16 atoms, 6 bands): 3 s (44 irreducible k-points) and 3 s (85 irreducible k-points) on 4 vCPUs (AMD EPYC).", "Together these used 49 vCPU-minutes."]}}